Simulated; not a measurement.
{"formula": "AlP", "space_group": "F-43m", "property": "a dopant's or impurity's charge states, levels and formation energy", "of": {"defect": "Se on P's site"}, "series": ["Guests on P's site in AlP (F-43m)", "Se on P's site in different crystals"], "results": {"r²SCAN": {"method": {"name": "r²SCAN supercell at one k-point, searched from several starting structures in PBEsol, corrected for its size, and set against HSE06's band edges, with the energies of the states that are stable or nearly so from a larger supercell of 128 atoms", "program": "VASP 6.6.1 for the supercells and the alignment of the band edges, and our DFT code for the host's permittivities, gap in HSE06 and competing phases, with our own scripts for the search, the relaxations and the size correction", "known_error": "As it's run here, 16 levels of single donors were 0.12 eV from measured ones on average, or 39% of their mean depth. It gave no value for 4 more, which may be the harder ones. The tests of the method as it's run here weren't blind: the calculation, and our rules for which values count, were refined after results on those cases had been seen, though nothing was fitted to them. With earlier builds and no larger supercell, a blind test missed our pass mark on 20 donors, whose depths were 0.15 eV from measured ones on average (75% of the mean depth). Formation energies were checked only for 8 interstitial 3d metals in Si, and were 0.43 eV (16%) from measured ones on average, and mostly too low.", "formation_energies": "They are VASP's, all raised by 0.01 eV, which is our DFT code's difference from it on single points at a charge of +1, each with its own elements. That is because VASP's PAW files here are lighter."}, "values": {"host_band_gap_in_HSE06_eV": 2.28, "stable_charges": [1, 0], "further_charges_may_be_stable": true, "transition_levels": [{"charges": "+1/0", "rests_on": "a hydrogen-like model with r²SCAN's band mass", "above_valence_band_eV": 2.23, "below_conduction_band_eV": 0.05, "kind": "shallow donor"}], "formation_energy_with_fermi_level_at_valence_band_top_eV": {"+1": -1.4, "0": 0.83}, "formation_energy_with_fermi_level_in_mid_gap_eV": -0.26, "growth_for_these_energies": {"favours_the_defect": "most", "chemical_potentials_from_elements_at_0_K_eV": {"Se": -1.68, "P": -1.49}, "in_equilibrium_with": ["elemental Al", "solid Al₇Se₁₀ (structure by analogy)"]}}, "bader_charges": {"method": "Bader's partition of r²SCAN's density in our DFT code, on VASP's structures and spins, in units of e. They are usually much smaller than formal charges.", "by_the_cell's_charge": {"+1": {"guest": -1.59, "atom_that_it_replaces": -2.21, "nearest_neighbours": [{"element": "Al", "count": 4, "mean_charge": 2.21, "in_the_perfect_crystal": 2.21}]}}}, "second_code": {"method": "Our DFT code repeated the stable states in r²SCAN as single points on VASP's structures and spins, with its own PAW files and its own energies of the elements. It then searched each for a lower electronic state, with the spin free and the atoms held. The structures, the band edges, any change in a larger supercell and any hydrogen-like estimate are taken from the first calculation, so those aren't checked.", "formation_energy_from_the_elements_in_mid_gap": {"VASP_eV": -0.46, "dft_eV": -0.45, "difference_as_percent": 2.4}, "search_by_charge": {"+1": "It found no state more than 0.05 eV lower."}}}, "HSE06": {"method": {"name": "HSE06 supercell at one k-point, with the atoms relaxed from where r²SCAN left them after a search in PBEsol, and corrected for its size, with r²SCAN's changes of energy in a larger supercell of 128 atoms", "program": "Our DFT code, after the semilocal runs in VASP 6.6.1, with our own scripts for the search, the relaxations and the size correction", "known_error": "As it's run here, 19 levels of single donors were 0.10 eV from measured ones on average, or 32% of their mean depth. It gave no value for 1 more, which may be the harder ones. The tests of the method as it's run here weren't blind: the calculation, and our rules for which values count, were refined after results on those cases had been seen, though nothing was fitted to them. With an earlier build of VASP, no larger supercell and the atoms held, a blind test missed our pass mark on 20 donors, whose depths were 0.13 eV from measured ones on average (59% of the mean depth)."}, "values": {"host_band_gap_eV": 2.28, "stable_charges": [1, 0], "further_charges_may_be_stable": true, "transition_levels": [{"charges": "+1/0", "rests_on": "a hydrogen-like model with r²SCAN's band mass", "above_valence_band_eV": 2.23, "below_conduction_band_eV": 0.05, "kind": "shallow donor"}]}}, "DD-RSH-CAM": {"method": {"name": "DD-RSH-CAM supercell at one k-point, with the atoms relaxed from where r²SCAN left them after a search in PBEsol, and corrected for its size, with r²SCAN's changes of energy in a larger supercell of 128 atoms", "program": "Our DFT code, after the semilocal runs in VASP 6.6.1, with our own scripts for the search, the relaxations and the size correction", "known_error": "As it's run here, 20 levels of single donors were 0.15 eV from measured ones on average, or 50% of their mean depth, and mostly too deep. The tests of the method as it's run here weren't blind: the calculation, and our rules for which values count, were refined after results on those cases had been seen, though nothing was fitted to them. With an earlier build of VASP, no larger supercell and the atoms held, a blind test missed our pass mark on 17 donors, whose depths were 0.19 eV from measured ones on average (79% of the mean depth)."}, "values": {"host_band_gap_eV": 2.49, "stable_charges": [1, 0], "further_charges_may_be_stable": true, "transition_levels": [{"charges": "+1/0", "rests_on": "a hydrogen-like model with r²SCAN's band mass", "above_valence_band_eV": 2.44, "below_conduction_band_eV": 0.05, "kind": "shallow donor"}]}}}, "agreement": "The functionals r²SCAN, HSE06 and DD-RSH-CAM agree that this defect can turn positive (a donor level), and that it is stable at a charge of +1 and 0. A level counts here however deep it is, and needn't dope the crystal. Further charges may be stable in each. The one level that can be compared is (+1/0): r²SCAN, HSE06 and DD-RSH-CAM make it shallow by the same hydrogen-like model, and differ by under 1% of the gap. These results aren't independent: the hybrids start from r²SCAN's structures and spins, or from each other's, and try no other charge, and r²SCAN takes HSE06's band edges.", "formation_energy_from_the_elements_in_mid_gap": {"about": "The guest comes from its element at 0 K, and any atom that it replaces returns to its own, so no compound limits their chemical potentials. The Fermi level is in the middle of HSE06's gap, and each method has its own lowest charge there. The elements have r²SCAN's structures and magnetic orders in each method, but for weak moments and moves worth under 0.05 eV, and any change that r²SCAN found in a larger supercell is added in each. Unless it's noted otherwise, the r²SCAN and rev-vdW-DF2 values are VASP's, shifted by our DFT code's difference from it on single points in r²SCAN. The HSE06 value comes from the same code and supercells as its levels, with no dispersion forces. The rev-vdW-DF2 value comes from single points in VASP on r²SCAN's structures and spins, at each charge within 0.5 eV of the lowest in r²SCAN. HSE06's and rev-vdW-DF2's formation energies haven't been checked against measurements.", "r²SCAN": {"program": "VASP, shifted towards our DFT code", "charge": 1, "energy_eV": -0.45}, "HSE06": {"program": "our DFT code", "charge": 1, "energy_eV": -0.45, "by_charge_with_fermi_level_at_valence_band_top_eV": {"+1": -1.59}}, "rev-vdW-DF2": {"program": "VASP, shifted towards our DFT code", "charge": 1, "energy_eV": -0.33}, "agreement": {"on_the_sign": "they agree", "spread_eV": 0.12, "spread_as_percent_of_the_mean_size": 29}}, "explaining_quantities": {"about": "These are for the first supercell, and the charges that came out stable, except those whose energy is only an estimate. Each functional relaxes from the last one's structure, and stops once it's predicted to gain under 8 meV more (16 in r²SCAN, after its first step), so distances may be a few hundredths of an Å off its own minimum, or still the last one's. One k-point can split bonds that should be equal, by as much as 6% for a soft centre in a narrow gap, and so a splitting of that size doesn't show a real distortion. A guest's move off its site may be false too. Orbitals are Kohn–Sham ones at the supercell's one k-point, which misses the band edges, and count from that functional's own valence-band top with no correction for the cell's charge, so they aren't transition levels. The nearest atoms needn't all be bonded.", "host_band_edges_on_r²SCAN's_structure_with_the_mean_potentials_aligned": {"r²SCAN": {"valence_band_top_eV": 0.0, "conduction_band_bottom_eV": 1.93}, "HSE06": {"valence_band_top_eV": -0.3, "conduction_band_bottom_eV": 1.98}}, "host_static_permittivity_in_r²SCAN_principal_values": [9.5, 9.5, 9.5], "r²SCAN": {"moments_and_shares": "within VASP's atomic spheres", "nearest_atoms_of_the_replaced_atom_Å": {"Al": [2.37, 2.37, 2.37, 2.37]}, "by_charge": {"+1": {"no_atom_moved_in_this_functional": true, "nearest_atoms_Å": {"Al": [2.51, 2.51, 2.52, 2.52]}, "guest_off_its_site_Å": 0.01, "largest_move_of_a_host_atom_Å": 0.15, "the_cell's_moment_μB": 0, "highest_filled_orbital": {"eV": -0.15, "percent_on_the_guest": 2}, "lowest_empty_orbital": {"eV": 2.39, "percent_on_the_guest": 7}}}}, "HSE06": {"moments_and_shares": "Hirshfeld's and Voronoi's, in our DFT code", "nearest_atoms_of_the_replaced_atom_Å": {"Al": [2.37, 2.37, 2.37, 2.37]}, "by_charge": {"+1": {"no_atom_moved_in_this_functional": true, "nearest_atoms_Å": {"Al": [2.51, 2.51, 2.52, 2.52]}, "guest_off_its_site_Å": 0.01, "largest_move_of_a_host_atom_Å": 0.15, "the_cell's_moment_μB": 0, "highest_filled_orbital": {"eV": -0.2, "percent_on_the_guest": 1}, "lowest_empty_orbital": {"eV": 2.78, "percent_on_the_guest": 2}}}}, "DD-RSH-CAM": {"moments_and_shares": "Hirshfeld's and Voronoi's, in our DFT code", "nearest_atoms_of_the_replaced_atom_Å": {"Al": [2.37, 2.37, 2.37, 2.37]}, "by_charge": {"+1": {"no_atom_moved_in_this_functional": true, "nearest_atoms_Å": {"Al": [2.51, 2.51, 2.52, 2.52]}, "guest_off_its_site_Å": 0.01, "largest_move_of_a_host_atom_Å": 0.15, "the_cell's_moment_μB": 0, "highest_filled_orbital": {"eV": -0.21, "percent_on_the_guest": 1}, "lowest_empty_orbital": {"eV": 2.99, "percent_on_the_guest": 2}}}}}, "structure": {"host": {"relaxed_in": "r²SCAN", "relaxed_by": "our DFT code", "cell": {"a": 5.478}, "sites": [["Al", "4a", 0, 0, 0], ["P", "4c", 0.25, 0.25, 0.25]], "starting_structure": "a measured one from the Crystallography Open Database"}, "defect_in_r²SCAN": {"supercell_vectors_Å": [[-8.218, 0.0, 8.218], [0.0, 8.218, 8.218], [-8.218, 8.218, 0.0]], "the_16_nearest_atoms_from_the_guest_by_charge_Å": {"+1": [["Al", -1.45, -1.44, -1.46], ["Al", 1.46, -1.44, 1.46], ["Al", -1.45, 1.47, 1.45], ["Al", 1.45, 1.47, -1.45], ["P", -0.01, -2.74, 2.75], ["P", -2.75, -2.74, 0.02], ["P", 2.75, -2.74, -0.01], ["P", 0.02, -2.74, -2.75], ["P", -2.74, 0.0, 2.74], ["P", 2.74, 0.0, -2.74], ["P", -2.75, 0.03, -2.75], ["P", 2.75, 0.03, 2.75], ["P", 0.02, 2.76, 2.75], ["P", 2.75, 2.76, 0.02], ["P", -2.75, 2.76, -0.02], ["P", -0.02, 2.76, -2.75]]}}}, "notes": {"on all the methods": ["Charges from +1 to −1 were calculated, in a supercell of 54 atoms whose images lie 11.6 Å apart. There, at one mean-value k-point, away from Γ, VASP relaxed 25 defect structures with PBEsol, and then, with r²SCAN, the best at each charge that the defect held. A relaxation stops, often at its first step in the second functional, once it is predicted to gain under 4 meV more in the first or 8 meV in the second (16 after its first step), and that gain is counted. One that runs out of steps may have up to 50 meV left. The size correction (after Kumagai and Oba) uses a static permittivity of 9.5. Of the structures in PBEsol, 16 began from random distortions, at charges of +1 and 0, and six of these came to no usable end. Where PBEsol left other forms near the best there, the lowest few were relaxed in r²SCAN too. That stage found no clearly lower state that is counted.", "At a charge of +1, it has 4 Al at 2.52 Å, where P had 4 Al at 2.37 Å.", "At a charge of −1 the extra electrons spread widely from each of the search's usual starting structures that settled in PBEsol, whose conduction band lies too low. So three distorted starting structures were relaxed again at a k-point where that band lies 0.10 eV higher. The lowest structure that kept those electrons localised gave no such state back at the usual k-point, with its atoms held. A DX centre isn't ruled out.", "Only the nearest neighbours are listed, so longer bonds may be left out.", "Every value leaves out spin–orbit coupling, which in r²SCAN narrows the host's gap by 0.02 eV (1%).", "The host was relaxed with its symmetry kept. On a coarser k-mesh that both codes took, VASP's gap with the supercell's PAW files differs from our DFT code's in HSE06 by +0.004 eV (+0.2%), and in DD-RSH-CAM by +0.014 eV (+0.6%).", "DD-RSH-CAM's share of exact exchange comes from the electronic permittivity in r²SCAN, and wasn't made self-consistent. Fitted to the screening in the random-phase approximation on r²SCAN's bands, its inverse range is 1.23 Å⁻¹.", "The search can still miss a lower structure. In 91 settled defects of a random sample, twelve further random starting structures at each charge that they held lowered the least energy at some Fermi level by over 0.1 eV in 11, in r²SCAN's first supercell. The median of those falls was 0.4 eV (17% of the gap), and the largest 1.9 eV. Counting unstable charges too, 27 of 424 states fell by over 0.1 eV. This record's values include no such further random structures.", "To scale any error here, 0.1 eV is 4.4% of this crystal's gap in HSE06. The tests and other runs of ours that the methods' notes cite mostly used earlier builds of the programs."], "on r²SCAN": ["Aligned by the mean electrostatic potential, HSE06's valence-band top lies 0.30 eV below r²SCAN's, and its conduction-band bottom 0.05 eV above r²SCAN's, whose gap is 1.93 eV with the supercell's settings. Unless it is said below, a deep level stays put while those edges move, so its depth changes by that edge's shift.", "With r²SCAN, VASP also relaxed the states that are stable or nearly so in a larger supercell, of 128 atoms whose images lie 15.5 Å apart, and corrected them likewise. That changed their energies by 0.00 eV at +1. The results include those changes, while the structures are the first cell's. Any other charge takes the change of the nearest one that was repeated. Counting from the valence-band top, the first cell alone gave (+1/0) shallow, about 0.05 eV from the conduction-band bottom by a hydrogen-like model.", "The level (+1/0) is shallow: no deeper state of its electron was found by a search that began in PBEsol, and a hydrogen-like model with a calculated band mass of 0.33 free-electron masses binds it by roughly 0.05 eV.", "With the Fermi level less than 1.40 eV above the valence-band top its energy is below zero, so it would form until it had pushed the Fermi level back.", "The chemical potentials rest on energies at 0 K in r²SCAN, by our DFT code, of the elements, the host and any competing phases, each relaxed within its symmetry and searched for lower magnetic states in small cells. Those phases were picked from lists of known and predicted crystals by earlier calculations and learned potentials' estimates, so one may have been missed. Unmeasured cells that seem to be only the host with a little of the guest weren't counted.", "The potentials depend on a compound of which our lists have no measured structure. If it isn't really so stable, the defect would usually cost less."], "on HSE06": ["Our DFT code then relaxed the perfect cell and three of the defect's structures in HSE06, on the same lattice. The perfect cell's atoms hardly moved. The valence-band top is the perfect cell's highest level, moved by HSE06's step from its k-point to the true top, and the gap of 2.3 eV is HSE06's by our DFT code.", "At each structure's end our DFT code searched for a lower electronic state, with the net spin free. The atoms were held in that search, so it can miss a state that is lower only once they have moved. For the states that count it found none more than 0.03 eV lower.", "With r²SCAN, VASP also relaxed the states that are stable or nearly so in a larger supercell, of 128 atoms whose images lie 15.5 Å apart, and corrected them likewise. That changed their energies by 0.00 eV at +1. HSE06 wasn't run in that cell, and its energies at those charges are given the same changes. Any other charge takes the change of the nearest one that was repeated.", "As the Fermi level rises through the gap, the defect's charge goes from +1 to 0. (+1/0) is shallow: no deeper state of its electron was found, and a hydrogen-like model with a calculated band mass of 0.33 free-electron masses binds it by roughly 0.05 eV. No negative state was found to be stable in the gap.", "Counting from the valence-band top, the study from r²SCAN's energies, in the same gap, has (+1/0) shallow, about 0.05 eV from the conduction-band bottom by a hydrogen-like model.", "In HSE06 some of the charge is in a band at a charge of 0, so that state is left out.", "The defect's own relaxation in HSE06 gained 0.00 eV at +1.", "These further numbers aren't settled. A state at a charge of 0 isn't counted, since some of the charge is in a band. If it is counted, then by HSE06's own states, at +1 and 0, (+1/0) lies 0.19 eV inside the conduction band. The energy of so spread an electron depends on the cell. At its one k-point, the perfect crystal's lowest empty level lies 0.61 eV above the conduction-band bottom, and the electron gains up to 0.12 eV by exchange with itself.", "A shallow level's depth isn't the hybrid's own, since the model takes the mass and permittivity that the study in r²SCAN used."], "on DD-RSH-CAM": ["Our DFT code then relaxed the perfect cell and three of the defect's structures in DD-RSH-CAM, on the same lattice. The perfect cell's atoms hardly moved. The valence-band top is the perfect cell's highest level, moved by DD-RSH-CAM's step from its k-point to the true top, and the gap of 2.5 eV is DD-RSH-CAM's by our DFT code. DD-RSH-CAM's share of exact exchange falls from 100% at short range to 14% at long range, which is the inverse of the crystal's electronic permittivity, and is half way between at 0.4 Å.", "At each structure's end our DFT code searched for a lower electronic state, with the net spin free. The atoms were held in that search, so it can miss a state that is lower only once they have moved. For the states that count it found none more than 0.03 eV lower.", "With r²SCAN, VASP also relaxed the states that are stable or nearly so in a larger supercell, of 128 atoms whose images lie 15.5 Å apart, and corrected them likewise. That changed their energies by 0.00 eV at +1. DD-RSH-CAM wasn't run in that cell, and its energies at those charges are given the same changes. Any other charge takes the change of the nearest one that was repeated.", "As the Fermi level rises through the gap, the defect's charge goes from +1 to 0. (+1/0) is shallow: no deeper state of its electron was found, and a hydrogen-like model with a calculated band mass of 0.33 free-electron masses binds it by roughly 0.05 eV. No negative state was found to be stable in the gap.", "Counting from the valence-band top, the study from r²SCAN's energies, in HSE06's gap of 2.3 eV, has (+1/0) shallow, about 0.05 eV from the conduction-band bottom by a hydrogen-like model.", "In DD-RSH-CAM some of the charge is in a band at a charge of 0, so that state is left out.", "The defect's own relaxation in DD-RSH-CAM gained 0.00 eV at +1.", "These further numbers aren't settled. A state at a charge of 0 isn't counted, since some of the charge is in a band. If it is counted, then by DD-RSH-CAM's own states, at +1 and 0, (+1/0) lies 0.07 eV inside the conduction band. The energy of so spread an electron depends on the cell. At its one k-point, the perfect crystal's lowest empty level lies 0.60 eV above the conduction-band bottom, and the electron gains up to 0.24 eV by exchange with itself.", "A shallow level's depth isn't the hybrid's own, since the model takes the mass and permittivity that the study in r²SCAN used."]}, "run_times": ["HSE06 single point, with a search for lower states, in our DFT code (54 atoms): 66 s on 8 vCPUs (AMD EPYC).", "HSE06 relaxation, with a search for lower states, in our DFT code, 4 runs (54 atoms): 26 to 116 s each on 8 vCPUs (AMD EPYC, Intel Xeon).", "HSE06 band edges of the host in our DFT code (2 atoms): 4 s on 16 vCPUs (AMD EPYC).", "DD-RSH-CAM single point, with a search for lower states, in our DFT code (54 atoms): 87 s on 8 vCPUs (AMD EPYC).", "DD-RSH-CAM relaxation, with a search for lower states, in our DFT code, 4 runs (54 atoms): 34 to 650 s each on 8 vCPUs (AMD EPYC, Intel Xeon).", "DD-RSH-CAM band edges of the host in our DFT code (2 atoms): 5 s on 16 vCPUs (AMD EPYC).", "HSE06 single point of a reference in our DFT code, 2 runs (3 to 4 atoms): 9 to 17 s each on 8 vCPUs (AMD EPYC).", "r²SCAN single point, with a search for lower states, in our DFT code, 2 runs (54 atoms): 56 to 111 s each on 8 vCPUs (Intel Xeon).", "r²SCAN single point of a reference in our DFT code, 2 runs (3 to 4 atoms): 3 to 4 s each on 8 vCPUs (AMD EPYC)."]}